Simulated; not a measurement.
{"formula": "Tl6SeI4", "space_group": "P4/mnc", "property": "formation and cohesive energy", "units": {"formation energy": "eV per atom", "cohesive energy": "eV per atom"}, "notes": ["The measured volume is a single paper's, mostly at room temperature, and other papers' can differ from it by 1 or 2%.", "These energies are for 0 K, without zero-point motion, and without spin–orbit coupling unless their method names it.", "The starting structure is a measured one from the Crystallography Open Database, with 22 atoms in the primitive cell.", "A method without structure_from relaxed the crystal itself. Its time sums all of its runs on this crystal, with any search of magnetic orders. A method with structure_from starts from that ground state, whose runs its time leaves out, and so does one with relaxed_again_from, which then relaxes the crystal by its own method. Runs on elements and free atoms, which many crystals share, are mostly left out too. Machines differ, so like runs' times can differ severalfold. K-points are counted before symmetry."], "caution": "Some of these results are doubtful; see the notes after them.", "calculated": {"the local density approximation": [{"method": "LDA", "program": "our DFT code", "notes": ["Its PAW files were made for PBE, and in tests two programs' LDA formation energies typically differed by 0.01 eV per atom, and by 0.02 in oxides."], "values": {"formation energy": -0.49}, "volume_above_measured_percent": -9.9, "vCPU_hours": 0.24, "longest_run": "Our DFT code, LDA single point (22 atoms, 3×3×3 k-mesh, spin-polarised): 47 s on 4 vCPUs (AMD EPYC)"}], "GGAs": [{"method": "AM05", "program": "VASP 6.6.1", "values": {"formation energy": -0.534}, "volume_above_measured_percent": 5.0}, {"method": "BLYP", "program": "our DFT code", "caution": "Some of these results are doubtful; see the notes after them.", "values": {"formation energy": -0.692}, "volume_above_measured_percent": 37.0, "vCPU_hours": 0.46, "longest_run": "Our DFT code, BLYP single point (22 atoms, 3×3×3 k-mesh, spin-polarised): 48 s on 4 vCPUs (AMD EPYC)"}, {"method": "PBE", "program": "VASP 6.6.1", "values": {"formation energy": -0.598}, "volume_above_measured_percent": 12.1}, {"method": "PBE", "program": "our DFT code", "values": {"formation energy": -0.6}, "volume_above_measured_percent": 12.1, "vCPU_hours": 0.24, "longest_run": "Our DFT code, PBE single point (22 atoms, 3×3×3 k-mesh, spin-polarised): 48 s on 4 vCPUs (AMD EPYC)"}, {"method": "PBEsol", "program": "our DFT code", "values": {"formation energy": -0.523}, "volume_above_measured_percent": -3.4, "vCPU_hours": 0.23, "longest_run": "Our DFT code, PBEsol single point (22 atoms, 3×3×3 k-mesh, spin-polarised): 48 s on 4 vCPUs (AMD EPYC)"}, {"method": "PBEsol", "program": "VASP 6.6.1", "values": {"formation energy": -0.521}, "volume_above_measured_percent": -3.4}, {"method": "revPBE", "program": "our DFT code", "caution": "Some of these results are doubtful; see the notes after them.", "values": {"formation energy": -0.636}, "volume_above_measured_percent": 31.4, "vCPU_hours": 0.26, "longest_run": "Our DFT code, revPBE single point (22 atoms, 3×3×3 k-mesh, spin-polarised): 31 s on 4 vCPUs (AMD EPYC)"}, {"method": "RPBE", "program": "our DFT code", "caution": "Some of these results are doubtful; see the notes after them.", "values": {"formation energy": -0.658}, "volume_above_measured_percent": 36.3, "vCPU_hours": 0.41, "longest_run": "Our DFT code, RPBE single point (22 atoms, 3×3×3 k-mesh, spin-polarised): 48 s on 4 vCPUs (AMD EPYC)"}], "GGAs with dispersion forces": [{"method": "BEEF-vdW", "program": "VASP 6.6.1", "values": {"formation energy": -0.659}, "volume_above_measured_percent": 19.3}, {"method": "optB86b-vdW", "program": "VASP 6.6.1", "values": {"formation energy": -0.573}, "volume_above_measured_percent": 0.0}, {"method": "optB88-vdW", "program": "VASP 6.6.1", "values": {"formation energy": -0.607}, "volume_above_measured_percent": 3.0}, {"method": "PBE+D3", "program": "our DFT code", "values": {"formation energy": -0.567}, "volume_above_measured_percent": 0.1, "vCPU_hours": 0.23, "longest_run": "Our DFT code, PBE+D3 single point (22 atoms, 3×3×3 k-mesh, spin-polarised): 48 s on 4 vCPUs (AMD EPYC)"}, {"method": "rev-vdW-DF2", "program": "VASP 6.6.1", "values": {"formation energy": -0.578}, "volume_above_measured_percent": 1.2}, {"method": "revPBE+D3", "program": "our DFT code", "values": {"formation energy": -0.576}, "volume_above_measured_percent": 0.5, "vCPU_hours": 0.24, "longest_run": "Our DFT code, revPBE+D3 single point (22 atoms, 3×3×3 k-mesh, spin-polarised): 49 s on 4 vCPUs (AMD EPYC)"}, {"method": "rVV10", "program": "VASP 6.6.1", "values": {"formation energy": -0.578}, "volume_above_measured_percent": 2.9}, {"method": "vdW-DF-cx", "program": "VASP 6.6.1", "values": {"formation energy": -0.547}, "volume_above_measured_percent": -3.0}, {"method": "vdW-DF2", "program": "VASP 6.6.1", "values": {"formation energy": -0.695}, "volume_above_measured_percent": 18.6}, {"method": "vdW-DF3-opt2", "program": "VASP 6.6.1", "values": {"formation energy": -0.569}, "volume_above_measured_percent": -0.4}], "meta-GGAs": [{"method": "LAK", "program": "VASP 6.6.1", "values": {"formation energy": -0.766}, "volume_above_measured_percent": 14.4}, {"method": "MS2", "program": "VASP 6.6.1", "values": {"formation energy": -0.514}, "volume_above_measured_percent": 1.2}, {"method": "OFR2", "program": "VASP 6.6.1", "notes": ["In our tests this functional took one or more elements, which it isn't run on, to energies that seem too low by over 0.1 eV per atom. A compound could do the same."], "values": {"formation energy": -0.61}, "volume_above_measured_percent": -1.6}, {"method": "revTPSS", "program": "VASP 6.6.1", "notes": ["In our tests this functional took one or more elements, which it isn't run on, to energies that seem too low by over 0.1 eV per atom. A compound could do the same."], "values": {"formation energy": -0.553}, "volume_above_measured_percent": 1.9}, {"method": "r²SCAN", "program": "our DFT code", "values": {"formation energy": -0.689, "cohesive energy": 2.51}, "volume_above_measured_percent": 5.4, "vCPU_hours": 0.3, "longest_run": "Our DFT code, r²SCAN single point (22 atoms, 3×3×3 k-mesh, spin-polarised): 53 s on 4 vCPUs (AMD EPYC)"}, {"method": "r²SCAN", "program": "VASP 6.6.1", "values": {"formation energy": -0.689, "cohesive energy": 2.51}, "volume_above_measured_percent": 5.4}, {"method": "r²SCAN", "program": "ABINIT 10.8.3", "values": {"formation energy": -0.7}, "volume_above_measured_percent": 5.4}, {"method": "r²SCAN+D3", "program": "our DFT code", "values": {"formation energy": -0.671}, "volume_above_measured_percent": 0.9, "vCPU_hours": 0.23, "longest_run": "Our DFT code, r²SCAN+D3 single point (22 atoms, 3×3×3 k-mesh, spin-polarised): 36 s on 4 vCPUs (AMD EPYC)"}, {"method": "r²SCAN+D4", "program": "our DFT code", "values": {"formation energy": -0.685}, "volume_above_measured_percent": 6.1, "vCPU_hours": 0.26, "longest_run": "Our DFT code, r²SCAN+D4 single point (22 atoms, 3×3×3 k-mesh, spin-polarised): 36 s on 4 vCPUs (AMD EPYC)"}, {"method": "r²SCAN+rVV10", "program": "our DFT code", "values": {"formation energy": -0.656, "cohesive energy": 2.71}, "volume_above_measured_percent": -0.9, "vCPU_hours": 0.31, "longest_run": "Our DFT code, r²SCAN+rVV10 single point with band energies (22 atoms, 3×3×3 k-mesh, bands at 52 k-points): 20 s on 16 vCPUs (AMD EPYC)"}, {"method": "r²SCAN-L", "program": "VASP 6.6.1", "notes": ["In our tests this functional took one or more elements, which it isn't run on, to energies that seem too low by over 0.1 eV per atom. A compound could do the same."], "values": {"formation energy": -0.699}, "volume_above_measured_percent": 6.8}, {"method": "SCAN", "program": "VASP 6.6.1", "values": {"formation energy": -0.614}, "volume_above_measured_percent": 3.3}, {"method": "r²SCAN+rVV10, corrected for spin–orbit coupling", "program": "our DFT code", "structure_from": "r²SCAN+rVV10", "spin_orbit_shift_from": {"formation energy": "r²SCAN+rVV10+SOC in our DFT code"}, "values": {"formation energy": -0.576}, "vCPU_hours": 0.16, "longest_run": "Our DFT code, r²SCAN+rVV10+SOC single point with band energies (22 atoms, 8 k-points, bands at 9 k-points): 37 s on 16 vCPUs (AMD EPYC)"}, {"method": "r²SCAN, corrected for spin–orbit coupling", "program": "our DFT code", "structure_from": "r²SCAN", "spin_orbit_shift_from": {"formation energy": "r²SCAN+SOC in our DFT code"}, "values": {"formation energy": -0.609}, "vCPU_hours": 0.45, "longest_run": "Our DFT code, r²SCAN+SOC single point with band energies (22 atoms, 8 k-points, bands at 10 k-points): 1.7 min on 16 vCPUs (AMD EPYC)"}], "hybrid functionals": [{"method": "B3LYP", "program": "our DFT code", "caution": "Some of these results are doubtful; see the notes after them.", "values": {"formation energy": -0.762}, "volume_above_measured_percent": 28.4, "vCPU_hours": 2.9, "longest_run": "Our DFT code, B3LYP relaxation (22 atoms, 8 k-points, 8 steps): 2.5 min on 32 vCPUs (AMD EPYC)"}, {"method": "HSE06", "program": "our DFT code", "values": {"formation energy": -0.66}, "volume_above_measured_percent": 10.3, "vCPU_hours": 1.9, "longest_run": "Our DFT code, HSE06 relaxation (22 atoms, 8 k-points, 5 steps): 96 s on 32 vCPUs (Intel Xeon)"}, {"method": "HSE06", "program": "VASP 6.6.1", "values": {"formation energy": -0.669}, "volume_above_measured_percent": 10.3}, {"method": "HSE06+D3", "program": "our DFT code", "values": {"formation energy": -0.602}, "volume_above_measured_percent": -4.7, "vCPU_hours": 2.1, "longest_run": "Our DFT code, HSE06+D3 relaxation (22 atoms, 8 k-points, 6 steps): 1.9 min on 32 vCPUs (AMD EPYC)"}, {"method": "HSEsol", "program": "our DFT code", "values": {"formation energy": -0.604}, "volume_above_measured_percent": -1.2, "vCPU_hours": 6.2, "longest_run": "Our DFT code, HSEsol relaxation (22 atoms, 8 k-points, 6 steps): 8.0 min on 32 vCPUs (Intel Xeon)"}, {"method": "PBE0", "program": "our DFT code", "values": {"formation energy": -0.681}, "volume_above_measured_percent": 9.7, "vCPU_hours": 2.0, "longest_run": "Our DFT code, PBE0 relaxation (22 atoms, 8 k-points, 5 steps): 2.2 min on 32 vCPUs (Intel Xeon)"}, {"method": "r²SCAN0", "program": "our DFT code", "values": {"formation energy": -0.75}, "volume_above_measured_percent": 6.0, "vCPU_hours": 1.7, "longest_run": "Our DFT code, r²SCAN0 relaxation (22 atoms, 8 k-points, 4 steps): 1.9 min on 32 vCPUs (AMD EPYC)"}, {"method": "r²SCANh", "program": "our DFT code", "values": {"formation energy": -0.715}, "volume_above_measured_percent": 6.0, "vCPU_hours": 1.0, "longest_run": "Our DFT code, r²SCAN single point (22 atoms, 3×3×3 k-mesh, spin-polarised): 53 s on 4 vCPUs (AMD EPYC)"}, {"method": "HSE06, corrected for spin–orbit coupling", "program": "our DFT code", "structure_from": "HSE06", "spin_orbit_shift_from": {"formation energy": "r²SCAN+SOC in our DFT code"}, "values": {"formation energy": -0.579}, "vCPU_hours": 0.75, "longest_run": "Our DFT code, HSE06+SOC single point (22 atoms, 4 k-points): 73 s on 32 vCPUs (Intel Xeon)"}]}, "notes_on_the_results": {"notes_on_several_methods": [{"methods": ["BLYP", "revPBE", "RPBE", "B3LYP"], "note": "Its relaxation moved far from the starting structure, so its bonding may differ from the real crystal's."}]}}